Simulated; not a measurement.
{"formula": "NaVO2", "space_group": "C2/m", "property": "shifts of the vibrations at Γ with pressure", "method": {"name": "harmonic modes at Γ, from force constants by displacements in r²SCAN+U, in cells with 2% less and more volume, with the shape and atoms relaxed, in the same magnetic order", "program": "The DFT code, with our own scripts for the modes and their slopes", "known_error": "We haven't tested a magnet's slopes against measurement, but in 14 insulators without moments, half of 62 measured slopes, all under 10 cm⁻¹ per GPa, were met within 0.4."}, "notes": ["A Grüneisen parameter is −d ln ν/d ln V, and a slope is that times the frequency over the bulk modulus, both at zero pressure and 0 K.", "Polar modes are taken at their transverse frequencies.", "In our tests, two codes' Grüneisen parameters differed by up to 0.15 for lines above 170 cm⁻¹, and mostly by up to 0.4 for those from 90 to 150, and none under 90 was compared.", "The remaining notes are on the crystal's structure and ground state.", "In our tests on oxides, the gap in r²SCAN with a U missed measured ones by 0.5 eV on average, and was about as often too wide as too narrow.", "r²SCAN+U can choose the wrong magnetic order, or give one to a crystal that really has none.", "With a U, an order of the d orbitals can distort a crystal far more than it really does."], "caution": "The crystal's structure or ground state is in some doubt; see the notes after the results.", "values": {"highest_mode_slope_cm-1_per_GPa": 4.3, "highest_mode_gruneisen_parameter": 0.94, "least_gruneisen_parameter_of_modes_from_50_cm-1": 0.93, "modes": [{"frequency_cm-1": 192, "symmetry": "Au", "allowed_in": "infrared", "gruneisen_parameter": 2.67, "slope_cm-1_per_GPa": 4.1, "kinetic_energy_and_motion": "Na 76%, V 21%"}, {"frequency_cm-1": 200, "symmetry": "Bu", "allowed_in": "infrared", "gruneisen_parameter": 2.76, "slope_cm-1_per_GPa": 4.4, "kinetic_energy_and_motion": "Na 77%, V 19%"}, {"frequency_cm-1": 309, "symmetry": "Bu", "allowed_in": "infrared", "gruneisen_parameter": 2.7, "slope_cm-1_per_GPa": 6.7, "kinetic_energy_and_motion": "Na 77%, O 15%"}, {"frequency_cm-1": 392, "symmetry": "Bg", "allowed_in": "Raman", "gruneisen_parameter": 1.01, "slope_cm-1_per_GPa": 3.1, "kinetic_energy_and_motion": "O 100%; stretches V–O"}, {"frequency_cm-1": 398, "symmetry": "Ag", "allowed_in": "Raman", "gruneisen_parameter": 1.12, "slope_cm-1_per_GPa": 3.6, "kinetic_energy_and_motion": "O 100%; stretches V–O"}, {"frequency_cm-1": 408, "symmetry": "Au", "allowed_in": "infrared", "gruneisen_parameter": 1.73, "slope_cm-1_per_GPa": 5.6, "kinetic_energy_and_motion": "O 67%, V 31%; stretches V–O"}, {"frequency_cm-1": 460, "symmetry": "Bu", "allowed_in": "infrared", "gruneisen_parameter": 1.44, "slope_cm-1_per_GPa": 5.3, "kinetic_energy_and_motion": "O 66%, V 33%; stretches V–O"}, {"frequency_cm-1": 528, "symmetry": "Bu", "allowed_in": "infrared", "gruneisen_parameter": 0.93, "slope_cm-1_per_GPa": 3.9, "kinetic_energy_and_motion": "O 55%, V 44%; stretches V–O"}, {"frequency_cm-1": 570, "symmetry": "Ag", "allowed_in": "Raman", "gruneisen_parameter": 0.94, "slope_cm-1_per_GPa": 4.3, "kinetic_energy_and_motion": "O 100%"}], "bulk_modulus_GPa": 125, "percent_change_of_axes_for_1_percent_of_volume": {"a": 0.35, "b": 0.26, "c": 0.4}}, "structure": {"cell": {"a": 5.27, "b": 2.971, "c": 5.637, "beta": 108.67}, "sites": [["Na", "2a", 0, 0, 0], ["V", "2d", 0, 0.5, 0.5], ["O", "4i", 0.2288, 0, 0.7028]], "relaxed_in": "r²SCAN+U (U = 1 eV on V)", "starting_structure": "a calculated one from the Materials Project"}, "ground_state": {"method": "r²SCAN+U", "program": "dft", "energy_above_hull_meV_per_atom": 0, "magnetic_order": "antiferromagnetic", "kind_of_order_is_decided_in_this_method": false}, "notes_on_the_results": {"notes": ["A separate calculation of its harmonic spectrum, by frozen waves, found no imaginary mode at its own wavevectors.", "The remaining notes are on the crystal's structure and ground state.", "The crystal's structure is within 0.1 Å of space group R-3m.", "The crystal's relaxation began in space group R-3m with 4 atoms in the primitive cell, and didn't keep that symmetry.", "The magnetic order is undecided, since the states that were compared may fill their orbitals differently."]}, "run_times": {"this_property": ["r²SCAN+U relaxation in a fixed cell, 7 runs (8 atoms, 540 k-points, spin-polarised): from 11 s (1 step) to 22 s (4 steps) on 16 vCPUs (AMD EPYC), summing to 1.7 min.", "r²SCAN+U finite-difference Γ-point phonons with their ground state, 3 runs (8 atoms, 200 k-points, spin-polarised): 35 to 91 s each on 16 vCPUs, summing to 3.5 min.", "Together these used 83 vCPU-minutes."]}}